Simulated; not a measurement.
{"formula": "AlF3", "space_group": "R-3c", "property": "point defect", "of": {"defect": "interstitial Li"}, "method": {"name": "r²SCAN supercell at one k-point, searched from several starting structures in PBEsol, corrected for its size, and set against HSE06's band edges, with the energies of the states that are stable or nearly so from a larger supercell of 152 atoms", "program": "VASP 6.6.1, with our DFT code for the band edges and the permittivity, and pydefect 0.10.1 for the correction", "known_error": "This sort of defect wasn't checked systematically, but donors' levels deeper than 0.1 eV were 0.4 eV from measured ones on average, and anion vacancies' 0.6 eV; formation energies were 0.5 eV off for Schottky and Frenkel pairs, nearly all in halides, and a like calculation of neutral oxygen vacancies was 0.8 eV off; those tests had no larger supercell."}, "notes": ["Charges from +1 to −1 were calculated, in a supercell of 64 atoms whose images lie 9.8 Å apart. There, at one mean-value k-point, away from Γ, VASP relaxed nine defect structures with PBEsol, and then, with r²SCAN, the best at each charge that the defect held. A relaxation stops, often at its first step in the second functional, once it is predicted to gain under 4 meV more in the first or 8 meV in the second, and that gain is counted. One that runs out of steps may have up to 50 meV left. The size correction (after Kumagai and Oba) uses a static permittivity of 4.7 to 4.9 by axis.", "The remaining notes are on the crystal's structure and ground state.", "The gap of a halide in r²SCAN is typically 25 to 35% too narrow, by our tests."], "caution": "Some of these results are doubtful; see the notes after them.", "values": {"host_band_gap_eV": 10.51, "stable_charges": [1, 0], "further_charges_may_be_stable": true, "transition_levels": [{"charges": "+1/0", "above_valence_band_eV": null, "below_conduction_band_eV": null}], "formation_energy_with_fermi_level_at_valence_band_top_eV": {"+1": -6.39, "0": null}, "formation_energy_with_fermi_level_in_mid_gap_eV": -1.13, "growth_for_these_energies": {"favours_the_defect": "most", "chemical_potentials_from_elements_at_0_K_eV": {"Li": -1.27}, "in_equilibrium_with": ["elemental Al", "solid Li₃AlF₆ from the Materials Project"]}}, "structure": {"cell": {"a": 4.884, "c": 12.482}, "sites": [["Al", "6b", 0, 0, 0], ["F", "18e", 0.4136, 0, 0.25]], "relaxed_in": "r²SCAN", "starting_structure": "a measured one from the Crystallography Open Database"}, "ground_state": {"method": "r²SCAN", "program": "our DFT code", "energy_above_hull_meV_per_atom": 0, "magnetic_order": "none"}, "notes_on_the_results": {"notes": ["Aligned by the mean electrostatic potential, HSE06's valence-band top lies 1.17 eV below r²SCAN's, and its conduction-band bottom 0.26 eV above r²SCAN's, whose gap is 9.08 eV with the supercell's settings. Unless it is said below, a deep level stays put while those edges move, so its depth changes by that edge's shift.", "With r²SCAN, VASP also relaxed the states that are stable or nearly so in a larger supercell, of 152 atoms whose images lie 12.5 Å apart, and corrected them likewise. That changed their energies by 0.00 eV at +1. The results include those changes, while the structures and any other state's energy are the first cell's. Counting from the valence-band top, the first cell alone gave (+1/0) not settled.", "The level (+1/0) isn't settled: at a charge of 0, the search for a trapped electron found only one that has at most a quarter of its orbital on any one atom, and whose depth this method can't give. Such a carrier can still be a small polaron that one atom shares with its neighbours. By r²SCAN or r²SCAN+rVV10, with the self-interaction taken out, most that we examined had over two thirds of their orbital on seven atoms. It isn't known whether the defect can turn negative.", "At a charge of +1, it has 6 F at 1.98 to 2.17 Å.", "From its element at 0 K, whatever else that would form, it costs 1.27 eV less.", "These further numbers aren't settled. At a charge of 0 the search for a trapped electron found one that is bound by 1.03 eV, but only 22% of it lies on its leading atom. The distortion that traps the electron costs 4.27 eV, so that its light would peak at 5.21 eV.", "These numbers aren't settled, and are only for information. With the Fermi level at the valence-band top, the formation energy came out at 3.87 eV or less at a charge of 0. A bound isn't a run's energy, but that of the next charge with a weakly bound carrier added.", "With the Fermi level at the valence-band top, the formation energy is 15.32 eV at a charge of −1. By these runs that charge is never stable, and in a larger cell the defect may not keep it.", "F₂ is taken as no richer than at 1000 K and 1 bar, and all else is at 0 K. With the Fermi level less than 6.39 eV above the valence-band top its energy is below zero, so it would form until it had pushed the Fermi level back.", "Only the nearest neighbours are listed, so longer bonds may be left out. HSE06 often makes so wide a gap too narrow, by a few tenths of an eV or, in the widest, by over 2 eV, so levels may lie further from one edge or both than is given, and one just inside the true gap may be missed. The edges' error also passes into the formation energies of charged states, and of those with a shallow or localised carrier."]}, "run_times": {"this_property": ["Our DFT code, r²SCAN single point (8 atoms, 5×5×5 k-mesh): 4 s on 4 vCPUs (AMD EPYC).", "Our DFT code, HSE06 single point with band energies (8 atoms, 4×4×4 k-mesh, bands at 1 k-point): 8 s on 16 vCPUs (AMD EPYC).", "Our DFT code, r²SCAN single point with band energies (8 atoms, 6×6×6 k-mesh, bands at 4 k-points): 4 s on 4 vCPUs (AMD EPYC).", "Our DFT code, r²SCAN DFPT Γ-point phonons, permittivity and Born charges with their ground state (8 atoms, 5×5×5 k-mesh, 5×5×5 k-mesh for the density and further k-points of its own for the field's response): 8 s on 16 vCPUs (AMD EPYC).", "pydefect, finite-size charge corrections, 18 runs: 2 to 3 s each on 4 vCPUs, summing to 39 s.", "Its runs, timed or not, include those on the perfect crystal, and any on an element, but not those behind its hull of competing phases."]}}